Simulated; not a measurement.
{"formula": "Sc3CuS", "space_group": "Cmcm", "property": "surface energy and work function", "of": {"face": "(1 3 0)", "termination": "ScCu, with 2 Sc at 0.46 Å beneath it as cut"}, "method": {"name": "r²SCAN on a slab", "program": "dft", "known_error": "In our r²SCAN tests on four faces of Fe and Ni, work functions were 0.25 to 1.0 eV too low, and Fe's mean surface energy matched measurement; other magnets' are untested."}, "notes": ["The slab was started in the crystal's magnetic order, and no other was tried at the face.", "The surface stress is rough: in our test on one face of a metal, it went from 0.8 to 1.9 N/m with the mesh and the thickness.", "The cut breaks 29.6 Sc–Sc (3.31 to 3.65 Å), 8.1 Sc–Cu (2.67 to 2.73 Å) and 5.4 Sc–S (2.55 Å) bonds per nm², for the two new faces together.", "The slab is bare and stoichiometric. A learned potential (PET-OMat) chose its cut and starting positions, from which r²SCAN relaxed it. A reconstruction may have been missed, and no other thickness was tried."], "caution": "The crystal's structure or ground state is in some doubt; see the notes after the results.", "structure": {"cell": {"a": 3.556, "b": 11.637, "c": 9.402}, "sites": [["Sc", "4c", 0, 0.0771, 0.25], ["Sc", "8f", 0, 0.3546, 0.0723], ["Cu", "4c", 0, 0.7486, 0.25], ["S", "4a", 0, 0, 0]], "relaxed_in": "r²SCAN", "starting_structure": "a calculated one from the Open Quantum Materials Database", "slab": {"atoms": 40, "thickness_A": 10.5, "surface_cell": {"a": 7.89, "b": 9.4, "gamma": 90.0}}}, "values": {"surface_energy_J_per_m2": 1.05, "work_function_eV": 3.46, "tensile_surface_stress_averaged_over_directions_N_per_m": 1.2, "outer_atoms_move_out_from_slab_middle_A": {"Sc": -0.27, "Cu": -0.25}}, "ground_state": {"method": "r²SCAN", "program": "dft", "energy_above_hull_meV_per_atom": 33, "magnetic_order": "antiferromagnetic", "kind_of_order_is_decided_in_this_method": false}, "notes_on_the_results": {"notes": ["The remaining notes are on the crystal's structure and ground state.", "The magnetic order is undecided, since the lowest states are too close to rank with confidence. Only some starts reach its moments, and DFT often gives such a metal moments that the real one lacks, so this one's may not be real."]}, "run_times": {"this_property": ["The learned potential PET-OMat, first guess at the structure, which DFT may not use (10 atoms): 9 s on 4 vCPUs (AMD EPYC).", "The learned potential PET-OMat, screening and relaxations of candidate slabs, 3 runs (at most 96 atoms): from 30 s (1 face) to 4.3 min (14 faces) on 16 vCPUs, summing to 5.4 min.", "r²SCAN relaxation in a fixed cell, 6 runs (spin-polarised, cell with vacuum, 5 steps): from 3.9 min (20 atoms, 66 k-points) to 15 min (40 atoms, 44 k-points) on 16 vCPUs, summing to 46 min.", "r²SCAN single point, 9 runs (spin-polarised): from 70 s (10 atoms, 1,050 k-points) to 12 min (40 atoms, 80 k-points, cell with vacuum) on 16 vCPUs, summing to 46 min.", "Together these used 26 vCPU-hours.", "These runs were for 5 cuts of its faces together."]}}